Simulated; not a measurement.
{"formula": "ScRu2Sn", "space_group": "P4/mmm", "property": "orbital make-up of the electronic states", "method": {"name": "r²SCAN, with Löwdin's projections of the states", "program": "our DFT code", "known_error": "In our tests on 61 crystals, our DFT code and VASP agreed within 0.05 eV on a centre and 1 point on a share nine times in ten, but another choice of orbitals often changes a share by 10 to 60% of itself, and typically moves a centre by 0.1 eV, or by 0.3 for an early metal's d and 0.7 for a metal's p."}, "notes": ["Our DFT code projects the states on free atoms' orbitals, made orthogonal by Löwdin's method, and our own script averages over energy, so counts and shares are approximate.", "A shell's centre is the mean energy of the middle 80% of its filled states, over all its element's atoms, and its marks are the means around their 10% and 90% points. Its count includes its share of the bonds, so a formally empty shell has one too.", "Energies are from the Fermi level, and states are counted down to −12 eV, or −17 for Sc 3d, Sn 5s and Sn 5p. A shell may have gaps between its marks, so its centre is a mean and needn't be a level. Weight in a distant band can pull a mark far out, and the centre too.", "Densities of states are of both spins, and are converged to about 5%, except beside narrow peaks and in dips. Those at the Fermi level are averaged over about 0.1 eV, so beside a steep edge they take in its tail.", "The rest of the states lies in shells that aren't named, such as most elements' outer s, or in no orbital, as between the atoms. Most metals' empty p shells aren't projected on, so their neighbours' counts and shares take in part of that weight.", "The d shell of Sc is wide enough to take in part of the neighbours' states, so its weight in the filled states and at the Fermi level can be too high.", "These states are calculated without spin–orbit coupling, which would split Sn 5p."], "values": {"filled_shells": {"Sc 3d": {"electrons_per_atom": 1.8, "centre_eV": -2.2, "lower_mark_eV": -4.6, "upper_mark_eV": -0.7}, "Ru 4d": {"electrons_per_atom": 7.6, "centre_eV": -1.88, "lower_mark_eV": -3.8, "upper_mark_eV": -0.5}, "Sn 5s": {"electrons_per_atom": 1.2, "centre_eV": -8.38, "lower_mark_eV": -9.6, "upper_mark_eV": -5.4}, "Sn 5p": {"electrons_per_atom": 2.7, "centre_eV": -3.63, "lower_mark_eV": -5.7, "upper_mark_eV": -1.3}}, "states_at_the_fermi_level_per_eV_per_atom": 0.43, "mean_states_per_eV_per_atom_in_ranges_from_the_fermi_level": {"−1.5 to 0 eV": 1.3, "−0.3 to 0 eV": 0.66, "0 to 0.3 eV": 0.37, "0 to 1.5 eV": 0.25}, "shares_at_the_fermi_level_percent": {"Ru 4d": 64, "Sc 3d": 13, "Sn 5p": 9, "Sn 5s": 1, "the rest": 13}, "states_at_the_fermi_level_per_eV_per_atom_of_its_element": {"Sc 3d": 0.23, "Ru 4d": 0.55, "Sn 5s": 0.017, "Sn 5p": 0.16}}, "structure": {"cell": {"a": 4.465, "c": 3.245}, "sites": [["Sc", "1a", 0, 0, 0], ["Ru", "2e", 0, 0.5, 0.5], ["Sn", "1c", 0.5, 0.5, 0]], "relaxed_in": "r²SCAN", "starting_structure": "a calculated one from the Open Quantum Materials Database"}, "ground_state": {"method": "r²SCAN", "program": "our DFT code", "energy_above_hull_meV_per_atom": 0, "magnetic_order": "none"}, "notes_on_the_results": {"notes": ["Within 1.5 eV of the Fermi level the density of states, per eV and atom and averaged over about 0.1 eV, is highest (2.08) at −1.40 eV. It stays above half of that from −2.38 to −0.33 eV, which reaches beyond those 1.5 eV. Within 1.5 eV of the Fermi level it is lowest (0.066) at +0.95 eV."]}, "run_times": {"this_property": ["Our DFT code, r²SCAN single point with density of states (4 atoms, 704 k-points, 4,500-point k-mesh for the density of states): 20 s on 4 vCPUs (AMD EPYC)."]}}